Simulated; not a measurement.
{"formula": "Ru2TiSi", "space_group": "Fm-3m", "property": "lattice thermal conductivity", "of": {"temperature_K": 300}, "method": {"name": "the phonons' Boltzmann equation with three-phonon, four-phonon and isotope scattering, and wave-like tunnelling between branches, on forces from r²SCAN", "program": "The DFT code, phono3py 4.13 and FourPhonon 1.3, with our own scripts for the force constants", "known_error": "In our test of r²SCAN near 300 K on 44 crystals that are bonded in three dimensions, it lay typically 13% above single crystals' measured values and 50% above polycrystals', and one in ten was off by a factor of 2."}, "notes": ["The crystal is taken as perfectly ordered, and any mixing of its elements on one kind of site, as in a solid solution, would usually lower the conductivity, and greatly if their masses differ widely.", "The conductivity is a mean over directions, for the perfect lattice as it is at 0 K, whether or not that survives to this temperature.", "The force constants were fitted to the forces in 72 randomly displaced supercells, without the long-range forces of Born charges, for which the crystal's gap in r²SCAN is too narrow.", "The strongest bonds set the cubic forces' share, which says little of a loosely held atom.", "The carriers' medians are weighted by the heat that each mode carries, and that of the free path needn't be the product of the other two. These medians follow whichever modes still carry the heat, so more scattering can raise them.", "Branches are counted from the lowest at each wavevector.", "The phonons' mesh has 3,375 wavevectors, and a listed mode's share of the heat is that of all its equivalent wavevectors together. The modes nearest Γ also stand for the longer waves that the mesh misses, so their shares, and those of the lowest frequencies, depend on the mesh.", "Tunnelling between branches is in the conductivity, and is left out of the shares of the heat and of the medians.", "The grains' walls are taken to scatter every phonon.", "Wavevectors q are in the reciprocal axes of the conventional cell.", "The remaining notes are on the crystal's structure and ground state.", "In an intermetallic compound, boride, carbide or silicide of a transition metal, the gap in r²SCAN can be too wide as well as too narrow."], "structure": {"cell": {"a": 5.96}, "sites": [["Ru", "8c", 0.25, 0.25, 0.25], ["Ti", "4a", 0, 0, 0], ["Si", "4b", 0.5, 0.5, 0.5]], "relaxed_in": "r²SCAN", "starting_structure": "a calculated one from the Materials Cloud three-dimensional crystals database, as copied in the data set Massive Atomic Diversity"}, "values": {"conductivity_W_per_m_K": 33, "isotopically_pure_conductivity_W_per_m_K": 42, "conductivity_in_100_nm_grains_W_per_m_K": 23, "frequency_below_which_heat_is_carried_in_100_nm_grains_cm-1": {"50%": 176, "90%": 281}, "percent_of_heat_by_the_lowest_three_branches_in_100_nm_grains": 65, "lattice_thermal_diffusivity_mm2_per_s": 12, "isochoric_heat_capacity_MJ_per_m3_K": 2.77, "heat_carriers": {"median_free_path_nm": 30, "median_speed_km_per_s": 3.1, "median_lifetime_ps": 11, "percent_of_heat_capacity_that_carries_half_the_heat": 6.1}, "frequency_below_which_heat_is_carried_cm-1": {"50%": 156, "90%": 266}, "percent_of_heat_by_frequency_cm-1": {"0 to 50": 10, "50 to 100": 14, "100 to 150": 22, "150 to 200": 26, "200 to 250": 14, "250 to 300": 8, "300 to 350": 3, "over 350": 3}, "percent_of_heat_by_branch": {"1": 18, "2": 22, "3": 34, "4": 6, "5": 3, "6": 4, "7 to 12": 14}, "modes_that_carry_the_most_heat": [{"branch": 3, "at": "q = (1/15, 1/15, 1/15)", "equivalent_wavevectors": 8, "frequency_cm-1": 45, "speed_km_per_s": 6.9, "lifetime_ps": 62, "percent_of_heat": 3.0}, {"branch": 1, "at": "q = (1/15, 1/15, 1/15)", "equivalent_wavevectors": 8, "frequency_cm-1": 27, "speed_km_per_s": 4.2, "lifetime_ps": 120, "percent_of_heat": 2.2}, {"branch": 2, "at": "q = (1/15, 1/15, 1/15)", "equivalent_wavevectors": 8, "frequency_cm-1": 27, "speed_km_per_s": 4.2, "lifetime_ps": 120, "percent_of_heat": 2.2}, {"branch": 3, "at": "q = (1/5, 1/15, 1/15)", "equivalent_wavevectors": 24, "frequency_cm-1": 86, "speed_km_per_s": 6.7, "lifetime_ps": 18, "percent_of_heat": 1.7}, {"branch": 3, "at": "q = (1/3, 1/5, 1/15)", "equivalent_wavevectors": 48, "frequency_cm-1": 146, "speed_km_per_s": 5.7, "lifetime_ps": 12, "percent_of_heat": 1.5}, {"branch": 3, "at": "q = (2/15, 0, 0)", "equivalent_wavevectors": 6, "frequency_cm-1": 53, "speed_km_per_s": 7.0, "lifetime_ps": 43, "percent_of_heat": 1.5}, {"branch": 3, "at": "q = (2/5, 4/15, 2/15)", "equivalent_wavevectors": 48, "frequency_cm-1": 176, "speed_km_per_s": 4.7, "lifetime_ps": 17, "percent_of_heat": 1.4}, {"branch": 3, "at": "q = (7/15, 1/5, 1/15)", "equivalent_wavevectors": 48, "frequency_cm-1": 182, "speed_km_per_s": 4.7, "lifetime_ps": 16, "percent_of_heat": 1.3}], "heat_capacity_weighted_anharmonic_linewidth_percent_of_frequency": 0.32, "cubic_forces_at_classical_thermal_displacements_percent_of_harmonic": 10, "four_phonon_percent_of_heat_carrying_phonons_scattering": 5, "tunnelling_percent_of_conductivity": 1}, "ground_state": {"method": "r²SCAN", "program": "dft", "energy_above_hull_meV_per_atom": 0, "magnetic_order": "none"}, "notes_on_the_results": {"notes": ["The conductivity would be 6% higher without four-phonon scattering, and 2% lower in the relaxation-time approximation.", "Our own correction for the longest sound waves, which phono3py's mesh samples poorly, gives 5% of the conductivity.", "By the fitted force constants, the lowest optical mode at Γ is 263 cm⁻¹, with 100% of its kinetic energy on Ru; and the lowest mode of the waves that double the cell, at X, is 158 cm⁻¹, moving the atoms mostly across the wavevector, with 100% of its kinetic energy on Ru.", "A separate calculation of its harmonic spectrum, by frozen waves, found no imaginary mode at its own wavevectors."]}, "run_times": {"this_property": ["Drawing of randomly displaced supercells: 1 s on 4 vCPUs (AMD EPYC).", "r²SCAN single point (32 atoms, 48 k-points): 3 s on one H100 GPU.", "r²SCAN single point, 73 runs: from 16 s (16 atoms, 72 k-points) to 5.7 min (32 atoms, 48 k-points) on 4 vCPUs, summing to 74 min.", "r²SCAN single point, 2 runs: 13 s (20 atoms, 72 k-points) and 17 s (24 atoms, 4×4×4 k-mesh) on 16 vCPUs (Intel Xeon 6975P-C).", "phono3py and FourPhonon, phonon Boltzmann transport with three-phonon scattering and randomly sampled four-phonon processes, after a fit of force constants to given forces (4 atoms, 3,375 three-phonon q-points): 2.2 min on 16 vCPUs (AMD EPYC).", "Together these used 5.7 vCPU-hours and 3 s of an H100."]}}